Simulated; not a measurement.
{"formula": "Rb3Ce2MgS6", "space_group": "C2/m", "property": "electric field gradients and quadrupole couplings", "method": {"name": "r²SCAN+rVV10", "program": "dft", "known_error": "In our tests on 74 crystals, none a known magnet or with a U, 83 quadrupole couplings lay typically 10% from the measured ones, but small ones can be far off, and in four salts with nearly degenerate d orbitals Fe's Mössbauer splittings were mostly 1.6 to 3 times too large."}, "notes": ["The gradients are for atoms at rest. Vzz is the tensor's principal value of largest size. A coupling is the size of eQVzz/h, for the isotope's tabulated quadrupole moment Q (Stone, IAEA, INDC(NDS)-0833, 2021). A site's number counts its element's sites in the structure's order.", "Spin–orbit coupling is left out, which can move the gradients at and beside Ce. In our tests it moved some heavy elements' by next to nothing, and Bi's in Bi₂Se₃ by over half.", "The gradients are those of the magnetic state, whose order, uneven filling of the orbitals or slight distortion can give a site a gradient or an asymmetry that the structure's symmetry forbids. Where it makes a site's atoms differ, the largest is given. An NQR line leaves out the hyperfine field of that order, which would split it.", "The remaining notes are on the crystal's structure and ground state.", "r²SCAN leaves the 4f electron of trivalent Ce at the Fermi level, which can make an insulator a metal. A partly filled 4f shell has several states in r²SCAN, and a calculation can end in one that is up to 0.1 eV per atom above the lowest.", "r²SCAN+rVV10 can give a metal moments that are too large, or that the real one lacks, and can choose the wrong order."], "caution": "The crystal's structure or ground state is in some doubt; see the notes after the results.", "values": {"sites": {"Rb1": {"Vzz_1e21_V_per_m2": -6.9, "asymmetry": 0.04, "isotope": "87Rb", "quadrupole_coupling_size_MHz": 22.3, "highest_NQR_line_MHz": 11.1}, "Rb2": {"Vzz_1e21_V_per_m2": -6.86, "asymmetry": 0.02, "isotope": "87Rb", "quadrupole_coupling_size_MHz": 22.1, "highest_NQR_line_MHz": 11.1}, "Ce": {"Vzz_1e21_V_per_m2": null}, "Mg": {"Vzz_1e21_V_per_m2": 0.18, "asymmetry": 0.12, "Vzz_axis": "at 57° to its shortest bond (to S)", "isotope": "25Mg", "quadrupole_coupling_size_MHz": 0.864, "highest_NQR_line_MHz": 0.258}, "S1": {"Vzz_1e21_V_per_m2": 1.6, "asymmetry": 0.3, "isotope": "33S", "quadrupole_coupling_size_MHz": 2.69, "highest_NQR_line_MHz": 1.37}, "S2": {"Vzz_1e21_V_per_m2": 1.61, "asymmetry": 0.33, "isotope": "33S", "quadrupole_coupling_size_MHz": 2.7, "highest_NQR_line_MHz": 1.38}}}, "structure": {"cell": {"a": 7.065, "b": 12.243, "c": 7.937, "beta": 107.26}, "sites": [["Rb", "2a", 0, 0, 0], ["Rb", "4g", 0, 0.3344, 0], ["Ce", "4h", 0, 0.1668, 0.5], ["Mg", "2d", 0, 0.5, 0.5], ["S", "4i", 0.2373, 0, 0.6912], ["S", "8j", 0.2274, 0.3369, 0.6925]], "relaxed_in": "r²SCAN+rVV10", "starting_structure": "a calculated one from the Alexandria database"}, "ground_state": {"method": "r²SCAN+rVV10", "program": "dft", "energy_above_hull_meV_per_atom": 13, "magnetic_order": "ferromagnetic", "kind_of_order_is_decided_in_this_method": false}, "notes_on_the_results": {"notes": ["In 10²¹ V/m², Vzz comes out as +6.89 (asymmetry 0.01) at Ce. That isn't given as a value, since the f shell may be partly filled, and this calculation can't be relied on for which of its orbitals are filled.", "At Rb1, Rb2, S1 and S2, a coarser mesh of k-points may change the gradient by up to a quarter, or by 0.04 × 10²¹ V/m² where it is small.", "The remaining notes are on the crystal's structure and ground state.", "The magnetic order is undecided, since the lowest states are too close to rank with confidence.", "The magnetic order is in doubt, since the runs that ranked the orders may have filled the orbitals differently.", "The ground state's Fermi level lies less than 0.1 eV above a gap of about 1.3 eV, with 1 electron between them for every 12 atoms, and less than 0.1 eV below a gap of about 0.6 eV, with 1 hole between them for every 12 atoms."]}, "run_times": {"this_property": ["r²SCAN+rVV10 single point with electric field gradients, 2 runs (12 atoms, spin-polarised): 1.7 min (294 k-points) and 3.1 min (648 k-points) on 16 vCPUs (Intel Xeon)."]}}